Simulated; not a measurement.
{"series": "Loss of Me from MMe3(Me-amd) as a radical, in the gas", "what_changes": "the central atom, M", "about": "These values are gathered from the members' own records, and the series may have further members that aren't given here. A pair of members is compared in the methods that have both. The methods disagree on it if two put it in opposite orders, each by more than any stated margin, and it's otherwise too close to tell if one is within that margin. Signs are counted likewise. A percentage is null where the mean size is within the margin. Agreement between methods doesn't show that they're right.", "quantities": [{"quantity": "the reaction's enthalpy at 298 K, in kJ/mol", "methods_and_checks": ["Single points, in Gaussian bases, on PBE0-D3(BJ) structures, with shared vibrational and spin–orbit terms. CCSD(T) is in a triple-zeta basis, with MP2's correction to quadruple zeta. A member may never have been made. The check that follows covers only the members that are marked as within it. On 36 measured main-group bond enthalpies (nearly all to H, halogens or alkyls, and none of them to Ga or In), ωB97M-V is off by a mean of 10 kJ/mol (3.1%), and passes the marks that were set beforehand."], "members": [{"member": "SiMe3(Me-amd)", "note": "It's within the check.", "ωB97M-V": 354.1, "PBE0-D3(BJ)": 335.8, "r²SCAN-D4": 324.3, "ωB97M(2)": 356.5, "CCSD(T)": 350.4}, {"member": "GeMe3(Me-amd)", "note": "It's within the check.", "ωB97M-V": 334.5, "PBE0-D3(BJ)": 323.9, "r²SCAN-D4": 304.6, "ωB97M(2)": 340.8, "CCSD(T)": 337.3}, {"member": "SnMe3(Me-amd)", "note": "It's within the check.", "ωB97M-V": 288.5, "PBE0-D3(BJ)": 275.3, "r²SCAN-D4": 254.5, "ωB97M(2)": 292.2, "CCSD(T)": 287.7}], "agreement": {"margin": 4.0, "all methods": {"on_each_member's_sign": {"agree": 3, "disagree": 0}, "on_each_pair's_order": {"agree": 3, "disagree": 0}}, "PBE0-D3(BJ) against ωB97M-V": {"on_each_member's_sign": {"agree": 3, "disagree": 0}, "on_each_pair's_order": {"agree": 3, "disagree": 0}, "mean_difference": -14.0, "mean_absolute_difference_as_percent_of_the_mean_size": 4.3, "mean_absolute_difference_in_changes_between_members_as_percent_of_their_mean_size": 11.7}, "r²SCAN-D4 against ωB97M-V": {"on_each_member's_sign": {"agree": 3, "disagree": 0}, "on_each_pair's_order": {"agree": 3, "disagree": 0}, "mean_difference": -31.2, "mean_absolute_difference_as_percent_of_the_mean_size": 9.6, "mean_absolute_difference_in_changes_between_members_as_percent_of_their_mean_size": 6.4}, "ωB97M(2) against ωB97M-V": {"on_each_member's_sign": {"agree": 3, "disagree": 0}, "on_each_pair's_order": {"agree": 3, "disagree": 0}, "mean_difference": 4.13, "mean_absolute_difference_as_percent_of_the_mean_size": 1.3, "mean_absolute_difference_in_changes_between_members_as_percent_of_their_mean_size": 5.9}, "CCSD(T) against ωB97M-V": {"on_each_member's_sign": {"agree": 3, "disagree": 0}, "on_each_pair's_order": {"agree": 3, "disagree": 0}, "mean_difference": -0.567, "mean_absolute_difference_as_percent_of_the_mean_size": 0.7, "mean_absolute_difference_in_changes_between_members_as_percent_of_their_mean_size": 9.9}}}, {"quantity": "the length of the bond that breaks, in Å", "methods_and_checks": ["Relaxed in PBE0-D3(BJ), in the DFT code. On 33 measured gas-phase bond lengths, PBE0-D3(BJ) is off by a mean of 0.009 Å (0.5%), and passes the marks that were set beforehand."], "members": [{"member": "SiMe3(Me-amd)", "PBE0-D3(BJ)": 1.88}, {"member": "GeMe3(Me-amd)", "PBE0-D3(BJ)": 1.956}, {"member": "SnMe3(Me-amd)", "PBE0-D3(BJ)": 2.166}]}]}